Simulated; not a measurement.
{"formula": "Ba2InSbO6", "space_group": "Fm-3m", "property": "point defect", "of": {"defect": "W on Sb's site"}, "method": {"name": "r²SCAN supercell at one k-point, searched from several starting structures in PBEsol, relaxed in VASP, given its energies by single points in our DFT code, corrected for its size, and set against HSE06's band edges", "program": "VASP 6.6.1 for the supercells' structures, with our DFT code for their energies, our DFT code for the band edges and the permittivity, and pydefect 0.10.1 for the correction", "known_error": "Twenty donors' levels were 0.15 eV from measured ones on average, but the seven deeper than 0.1 eV were 0.4 off and the worst 1.4; formation energies were 0.5 eV off for Schottky and Frenkel pairs, nearly all in halides, and a like calculation of neutral oxygen vacancies was 0.8 eV off. All those tests but the oxygen vacancies' had VASP's energies for the supercells, and not our DFT code's. The cells weren't relaxed again in our DFT code, which would usually change the energies only slightly."}, "notes": ["Charges from +1 to −1 were calculated, in a supercell of 60 atoms whose images lie 10.2 Å apart. There, at one mean-value k-point, away from Γ, VASP relaxed nine defect structures with PBEsol, and then, with r²SCAN, the best at each charge that the defect held. A relaxation stops, often at its first step in the second functional, once it is predicted to gain under 4 meV more in the first or 8 meV in the second, and that gain is counted. One that runs out of steps may have up to 50 meV left. The size correction (after Kumagai and Oba) uses a static permittivity of 18.2.", "O₂ is taken as no richer than at 1000 K and 1 bar, and all else is at 0 K.", "Spin–orbit coupling is left out, though it is strong in the 5d shell of W, so any level or spin that involves that shell is less sure.", "The remaining notes are on the crystal's structure and ground state.", "The gap of an oxide of Zn, Cd, In or tetravalent Sn in r²SCAN is often half the real one."], "caution": "Some of these results are doubtful; see the notes after them.", "structure": {"cell": {"a": 8.291}, "sites": [["Ba", "8c", 0.25, 0.25, 0.25], ["In", "4a", 0, 0, 0], ["Sb", "4b", 0.5, 0.5, 0.5], ["O", "24e", 0.26, 0, 0]], "relaxed_in": "r²SCAN", "starting_structure": "a calculated one from the Materials Cloud three-dimensional crystals database, as copied in the data set Massive Atomic Diversity"}, "values": {"host_band_gap_eV": 2.62, "stable_charges": [1, 0], "further_charges_may_be_stable": true, "transition_levels": [{"charges": "+1/0", "above_valence_band_eV": 2.61, "below_conduction_band_eV": 0.01, "kind": "shallow donor"}], "formation_energy_with_fermi_level_at_valence_band_top_eV": {"+1": -3.13, "0": -0.52}, "formation_energy_with_fermi_level_in_mid_gap_eV": -1.82, "growth_for_these_energies": {"favours_the_defect": "most", "chemical_potentials_from_elements_at_0_K_eV": {"W": -2.8, "Sb": 0.0}, "in_equilibrium_with": ["elemental Sb", "solid Ba₃W₂O₉ from the Materials Project", "solid Ba₃In₂WO₉ from the Materials Project"]}}, "ground_state": {"method": "r²SCAN", "program": "our DFT code", "energy_above_hull_meV_per_atom": 0, "magnetic_order": "none"}, "notes_on_the_results": {"notes": ["Its formation energy is below zero at every Fermi level, so either the crystal takes up this defect in bulk, or a competing phase that would limit it isn't listed.", "Aligned by the mean electrostatic potential, HSE06's valence-band top lies 0.83 eV below r²SCAN's, and its conduction-band bottom 0.21 eV above r²SCAN's, whose gap is 1.57 eV with the supercell's settings. These values leave out spin–orbit coupling, which hardly changes the ground state's gap. Unless it is said below, a deep level stays put while those edges move, so its depth changes by that edge's shift.", "The formation energies and levels are from single points in our DFT code with r²SCAN, at the same k-point, on the structures that VASP relaxed: the perfect cell's and the defect's at a charge of +1. The elements' energies are our DFT code's too, as the chemical potentials are. The structures, the spins, the orbitals that decide which states count and the band masses are VASP's. So are r²SCAN's own gap and band edges above.", "The level (+1/0) is shallow: no deeper state of its electron was found by a search that began in PBEsol, and a hydrogen-like model with a calculated band mass of 0.21 free-electron masses binds it by under 0.01 eV.", "At a charge of +1, it has 6 O at 1.93 Å, where Sb had 6 O at 1.99 Å.", "Where W has a partly filled d or f shell, its levels are less sure, since r²SCAN misplaces such a shell. At a charge of −1 the extra electrons spread widely from each of the search's usual starting structures that settled in PBEsol, whose conduction band lies too low. So three distorted starting structures were relaxed again at a k-point where that band lies 1.40 eV higher. None gave a settled structure with those electrons localised in the gap. A DX centre isn't ruled out.", "Only the nearest neighbours are listed, so longer bonds may be left out. HSE06 often makes so wide a gap too narrow, by a few tenths of an eV or, in the widest, by over 2 eV, so levels may lie further from one edge or both than is given, and one just inside the true gap may be missed. The edges' error also passes into the formation energies of charged states, and of those with a shallow or localised carrier."]}, "run_times": {"this_property": ["Our DFT code, HSE06 single point (10 atoms, 4×4×4 k-mesh): 19 s on 16 vCPUs (AMD EPYC).", "Our DFT code, r²SCAN single point with band energies (10 atoms, 5×5×5 k-mesh, bands at 4 k-points): 6 s on 4 vCPUs (AMD EPYC).", "Our DFT code, r²SCAN DFPT Γ-point phonons, permittivity and Born charges with their ground state (10 atoms, 5×5×5 k-mesh, further k-points of its own for the field's response): 25 s on 16 vCPUs (AMD EPYC).", "pydefect, finite-size charge corrections, 9 runs: 1 to 2 s each on 4 vCPUs (AMD EPYC), summing to 17 s.", "Our DFT code, r²SCAN single point, 2 runs (60 atoms, 1 k-point): 11 s and 12 s (charged cell) on 4 vCPUs (Intel Xeon).", "Its runs, timed or not, include those on the perfect crystal, and any on an element, but not those behind its hull of competing phases."]}}